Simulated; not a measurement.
{"formula": "Pd12CuAl3", "space_group": "P4/mmm", "property": "orbital make-up of the electronic states", "method": {"name": "r²SCAN, with Löwdin's projections of the states", "program": "our DFT code", "known_error": "In our tests on 61 crystals, our DFT code and VASP agreed within 0.05 eV on a centre and 1 point on a share nine times in ten, but another choice of orbitals often changes a share by 10 to 60% of itself, and typically moves a centre by 0.1 eV, or by 0.3 for an early metal's d and 0.7 for a metal's p."}, "notes": ["Our DFT code projects the states on free atoms' orbitals, made orthogonal by Löwdin's method, and our own script averages over energy, so counts and shares are approximate.", "A shell's centre is the mean energy of the middle 80% of its filled states, over all its element's atoms, and its marks are the means around their 10% and 90% points. Its count includes its share of the bonds, so a formally empty shell has one too.", "Energies are from the Fermi level, and states are counted down to −12 eV, or −17 for Al 3p. A shell may have gaps between its marks, so its centre is a mean and needn't be a level. Weight in a distant band can pull a mark far out, and the centre too.", "Densities of states are of both spins, and are converged to about 5%, except beside narrow peaks and in dips. Those at the Fermi level are averaged over about 0.1 eV, so beside a steep edge they take in its tail.", "The rest of the states lies in shells that aren't named, such as most elements' outer s, or in no orbital, as between the atoms. Most metals' empty p shells aren't projected on, so their neighbours' counts and shares take in part of that weight."], "values": {"filled_shells": {"Pd 4d": {"electrons_per_atom": 9.3, "centre_eV": -2.83, "lower_mark_eV": -4.8, "upper_mark_eV": -0.8}, "Cu 3d": {"electrons_per_atom": 9.7, "centre_eV": -2.28, "lower_mark_eV": -3.8, "upper_mark_eV": -1.0}, "Al 3p": {"electrons_per_atom": 1.9, "centre_eV": -3.95, "lower_mark_eV": -5.9, "upper_mark_eV": -1.3}}, "states_at_the_fermi_level_per_eV_per_atom": 0.83, "mean_states_per_eV_per_atom_in_ranges_from_the_fermi_level": {"−1.5 to 0 eV": 1.26, "−0.3 to 0 eV": 0.97, "0 to 0.3 eV": 0.65, "0 to 1.5 eV": 0.3}, "shares_at_the_fermi_level_percent": {"Pd 4d": 77, "Al 3p": 3, "Cu 3d": 2, "the rest": 17}, "states_at_the_fermi_level_per_eV_per_atom_of_its_element": {"Pd 4d": 0.86, "Cu 3d": 0.33, "Al 3p": 0.15}}, "structure": {"cell": {"a": 3.882, "c": 15.315}, "sites": [["Pd", "1a", 0, 0, 0], ["Pd", "1b", 0, 0, 0.5], ["Pd", "2g", 0, 0, 0.2488], ["Pd", "4i", 0, 0.5, 0.1246], ["Pd", "4i", 0, 0.5, 0.3741], ["Cu", "1c", 0.5, 0.5, 0], ["Al", "1d", 0.5, 0.5, 0.5], ["Al", "2h", 0.5, 0.5, 0.249]], "relaxed_in": "r²SCAN", "starting_structure": "a calculated one from the Alexandria database"}, "ground_state": {"method": "r²SCAN", "program": "our DFT code", "energy_above_hull_meV_per_atom": 60, "magnetic_order": "none"}, "notes_on_the_results": {"notes": ["Within 1.5 eV of the Fermi level the density of states, per eV and atom and averaged over about 0.1 eV, is highest (1.88) at the lower end of that range. Within 1.5 eV of the Fermi level it is lowest (0.17) at +1.30 eV."]}, "run_times": {"this_property": ["Our DFT code, r²SCAN single point with density of states (16 atoms, 243 k-points, 1,445-point k-mesh for the density of states): 39 s on 16 vCPUs (Intel Xeon)."]}}